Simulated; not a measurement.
{"formula": "HgCl", "space_group": "I4/mmm", "property": "an insulator's gap by GW with its levels iterated, and r²SCAN's screening held", "method": {"name": "evGW₀, starting from the crystal as relaxed in r²SCAN+rVV10", "program": "VASP 6.6.1; our DFT code", "as_run": ["evGW₀, by VASP on top of our DFT code's G₀W₀, on the structure that r²SCAN+rVV10 relaxed in our DFT code, without spin–orbit coupling or phonons. The levels in G are iterated, while the orbitals and the screening stay r²SCAN's."], "by_quantity": ["band gap, least direct gap: evGW₀"], "in_general": "The quasiparticle levels are put back into the Green's function until they reproduce themselves, while the orbitals and the screening stay r²SCAN's. That suits s and p semiconductors, and fails where r²SCAN's bands are poor. Spin–orbit coupling and phonons are left out. On nine simple solids it missed measured gaps, with phonons' effect removed, by 0.1 eV on average and 0.4 at worst. Our DFT code calculates the first step and VASP the further cycles. Our own scripts extrapolate the first step in plane waves and k-points, add the cycles' change, and interpolate onto denser bands."}, "notes": ["evGW₀, by VASP on top of our DFT code's G₀W₀, on the structure that r²SCAN+rVV10 relaxed in our DFT code, without spin–orbit coupling or phonons. The levels in G are iterated, while the orbitals and the screening stay r²SCAN's."], "structure": {"cell": {"a": 4.411, "c": 11.014}, "sites": [["Hg", "4e", 0, 0, 0.1161], ["Cl", "4e", 0, 0, 0.3389]], "relaxed_in": "r²SCAN+rVV10", "starting_structure": "a measured one from the Crystallography Open Database"}, "values": {"band_gap_by_evGW₀_in_eV": 4.19, "least_direct_gap_by_evGW₀_in_eV": 4.71}, "notes_on_the_results": {"notes": ["Band gap by evGW₀: 4.19 eV, indirect, from the zone-boundary point k = (0.5, 0, 0.5) to a point near k = (0, 0, 0.73). The least direct gap is 4.71 eV, at a point near k = (0, 0, 0.85). Here k is in the reciprocal axes of the conventional cell.", "Between the two edge states r²SCAN gives a gap of 2.69 eV, one step of GW from it gives 3.99 and evGW₀ gives 4.19.", "One step keeps only the share Z of the correction, 0.79 at the top and 0.81 at the bottom, and iterating the levels restores part of the rest.", "Convergence: the first step is our DFT code's, extrapolated in its k-mesh and basis, with a remainder that is fitted to higher cutoffs in small cells. What the cycles add to it is VASP's, on 27 k-points with the screening cut off at 100 eV. The numerical error is about ±0.13 eV, its largest part from the first step's extrapolations."], "on_the_method": {"caveats": ["The numerical error is about ±0.13 eV, its largest part from the first step's extrapolations."], "uncertainty_of_the_calculation": {"band gap": "0.13 eV"}}}, "run_times": {"this_calculation": ["Our DFT code, G₀W₀@r²SCAN quasiparticle energies with their ground state, 6 runs (4 atoms): from 46 s (16 k-points, 270 bands, 100 eV screening cutoff) to 11 min (16 k-points, 1,047 bands, 260 eV screening cutoff) on 4 vCPUs (Intel Xeon), summing to 21 min.", "Our DFT code, r²SCAN+rVV10 single point with band energies, 2 runs (4 atoms, 75 k-points): 3 s (bands at 3 k-points) and 8 s (bands at 5 k-points) on 4 vCPUs (Intel Xeon)."]}}